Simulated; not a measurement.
{"material": "amorphous Si₈₄B₁₆ oxynitride with 52% N", "nominal_atomic_percent": {"B": 6.34, "N": 31.4, "O": 28.98, "Si": 33.28}, "how_its_cells_were_made": "The learned potential PET-MAD-S 1.6 cooled 6 melts of about 97 atoms (starting temperature 3900 to 4400 K) at 110 to 120 K/ps, with its pressure corrected to DFT's, to 45% of their starting temperature, and then to 300 K in a few ps. VASP, in r²SCAN+rVV10 without spin, then relaxed each glass's atoms and volume at 0 K. Springs kept the hot anions from pairing. So fast a quench leaves more disorder than a real glass has, and the composition may really crystallise or unmix.", "caution": "Some of these results are doubtful; see the notes after them.", "cell": "Number 6 of 6. One cell's values scatter about the glass's.", "atoms_in_the_cell": {"B": 6, "N": 30, "O": 28, "Si": 32}, "structure": {"method": "A learned potential's quench, last relaxed in r²SCAN+rVV10 by our DFT code.", "cubic_cell_side_angstrom": 10.287, "positions_angstrom": {"B": [[3.0, 3.66, 3.15], [2.74, 10.2, 8.65], [0.49, 1.2, 5.41], [9.0, 9.26, 9.21], [8.39, 7.57, 7.76], [7.59, 6.56, 5.77]], "N": [[9.02, 1.22, 2.56], [1.06, 4.65, 0.36], [5.73, 9.72, 9.63], [9.35, 8.68, 2.84], [4.65, 7.78, 0.38], [9.32, 3.69, 4.13], [7.04, 5.31, 5.41], [0.36, 4.74, 6.17], [3.44, 5.12, 8.88], [9.41, 3.2, 1.21], [2.84, 10.19, 10.05], [1.89, 3.9, 3.75], [0.32, 0.21, 4.52], [8.82, 6.9, 6.54], [3.26, 10.18, 4.59], [7.09, 3.44, 3.22], [5.09, 3.53, 5.12], [5.38, 9.57, 6.32], [4.21, 3.37, 2.53], [1.95, 8.76, 3.01], [6.94, 7.72, 8.16], [1.46, 6.8, 7.48], [0.79, 2.36, 5.91], [7.97, 1.54, 10.1], [2.75, 10.15, 7.37], [2.92, 2.61, 0.2], [6.6, 7.61, 5.6], [7.38, 7.66, 0.66], [9.49, 8.1, 8.61], [5.64, 4.21, 7.49]], "O": [[5.83, 5.82, 1.94], [7.86, 10.02, 4.73], [9.29, 2.7, 7.83], [9.81, 5.65, 9.1], [1.39, 7.29, 10.23], [8.53, 5.49, 1.23], [0.53, 7.16, 4.78], [4.14, 7.33, 3.18], [7.09, 9.91, 1.9], [5.55, 9.25, 3.67], [8.07, 4.15, 9.49], [3.88, 5.78, 6.12], [0.49, 1.19, 0.13], [7.34, 2.62, 5.89], [3.14, 5.81, 1.43], [5.33, 3.61, 10.2], [6.67, 1.91, 8.15], [8.14, 9.99, 8.42], [4.56, 1.65, 6.68], [6.14, 5.89, 9.73], [9.16, 9.55, 0.29], [4.33, 7.49, 7.78], [1.49, 3.31, 8.34], [4.23, 9.8, 1.96], [5.62, 1.33, 3.68], [5.37, 1.43, 1.19], [1.97, 1.06, 2.3], [0.67, 6.47, 2.31]], "Si": [[1.83, 0.05, 3.61], [0.46, 6.97, 8.92], [5.72, 0.31, 2.44], [0.6, 3.79, 4.76], [9.08, 10.2, 3.65], [4.29, 9.43, 0.29], [4.45, 2.74, 0.94], [5.52, 2.96, 3.61], [8.03, 2.71, 8.86], [6.18, 7.95, 9.73], [0.22, 6.45, 6.21], [8.26, 8.83, 1.47], [5.14, 4.72, 9.03], [3.17, 6.29, 7.56], [9.32, 1.52, 0.85], [3.93, 0.22, 6.21], [6.47, 9.2, 5.03], [2.23, 3.98, 9.61], [9.47, 4.61, 0.16], [2.0, 1.22, 0.66], [5.32, 4.97, 5.94], [7.06, 6.01, 0.88], [0.57, 7.77, 3.25], [7.72, 3.83, 4.81], [5.81, 2.68, 6.62], [4.46, 6.69, 1.72], [8.68, 2.96, 2.7], [6.95, 0.54, 9.17], [5.71, 8.05, 7.03], [3.75, 8.89, 3.43], [0.35, 3.38, 7.24], [1.59, 6.07, 1.05]]}}, "density": {"method": "The volume that VASP's r²SCAN+rVV10 gave after the learned potential's quench.", "known_error": "It was 4% from the measured density (root mean square) in 45 oxide glasses and dense films.", "g_per_cm3": 2.79}, "thermal_conductivity": {"method": "Calculated by the harmonic theory of Allen and Feldman, in r²SCAN+rVV10 without spin, by our plane-wave PAW DFT code. That relaxed the cell's atoms again at its volume, to 0.003 eV/Å, and found its force constants by perturbation theory, at 500 eV and Γ. They were interpolated to 4×4×4 wavevectors, with the long-ranged forces of the Born charges. A mode's diffusivity sums its couplings to the others by the heat flux, and we gave that sum's delta function a Gaussian's standard deviation of 1.9 meV, which is four spacings of the lower half of the modes. The modes have Bose–Einstein statistics, and the structure is frozen at every temperature. Anharmonicity, the long free paths of sound waves, any electrons' heat and a film's interfaces are left out.", "known_error": "It usually reads low, and it failed its check on films. For about 55 bulk oxide glasses at room temperature, it gave a median 0.8 of the measured value, and 0.65 to 1.1 for eight in ten. About a quarter of those were measured as diffusivities, which we multiplied by our own heat capacities. For 19 oxide and nitride films the median was 0.8 too, but that range was 0.5 to 1.6, and it predicted the changes between one laboratory's films no better than assuming none. In–Zn and In–Ga–Zn oxides read 0.45 to 0.75, and no oxide of Hf or Zr could be checked. Other temperatures are nearly unchecked, and the cold values can be much lower still, as Si₃N₄'s was at 100 K.", "cautions": ["Some of these results are doubtful; see the notes after them."], "at_300_k_w_per_m_k": 1.18, "along_x_y_and_z_at_300_k_w_per_m_k": [1.27, 1.07, 1.19], "by_temperature_w_per_m_k": {"100 K": 0.445, "150 K": 0.706, "200 K": 0.908, "250 K": 1.06, "300 K": 1.18, "400 K": 1.34, "500 K": 1.43, "600 K": 1.5}, "notes_on_the_results": {"cautions": ["In this cell, halving or doubling the Gaussian changes the value at 100 K by 10%."]}}, "dielectric_response": {"method": "Perturbation theory in r²SCAN+rVV10 by our DFT code, on a shifted 2×2×2 mesh, with the ions' part from the harmonic modes at Γ. One soft mode can dominate that part in a cell.", "known_error": "These weren't themselves checked against measurements. In 356 oxide cells both constants were a median 2% above those of a method in VASP, whose static constant erred by about 25% against measured oxides. That one was 1.6 to 1.8 times too high for five of nine films with much La or Zr, and only 0.4 to 0.6 of the four highest measured constants, those of Nb₂O₅, SrTa₂O₆, LaLuO₃ and a bismuth borate.", "electronic_dielectric_constant": 3.24, "static_dielectric_constant": 6.57, "mean_born_charges_e": {"B": 1.9, "N": -2.19, "O": -1.9, "Si": 3.36}}, "notes_on_the_results": {"caution": ["In this cell, as last relaxed in r²SCAN+rVV10 by our DFT code, boron has only two neighbours within 2 Å at 3 of 6 sites. The learned potential's fast quench often leaves such atoms, which a real glass needn't have. In r²SCAN+rVV10, cells with them typically have a harmonic mode at 1,800 to 2,100 cm⁻¹, which cells without them lack."]}, "run_times": ["r²SCAN+rVV10 relaxation, perturbation theory with a field and Allen–Feldman sums in our DFT code (96 atoms): 341 s on 16 vCPUs (AMD EPYC)."]}